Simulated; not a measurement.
{"formula": "ScNbIr2Sb2", "space_group": "Pmn2_1", "property": "Mössbauer parameters", "of": {"nucleus": "121Sb"}, "method": {"name": "r²SCAN", "program": "dft", "known_error": "In our tests its isomer shifts missed 16 measured ones by 0.5 mm/s on average, and its quadrupole couplings missed 83 measured ones of various elements, three of them Sb's, by 10% in the median."}, "notes": ["The parameters are for atoms at rest. Velocities are for the γ ray of 37.13 keV. The coupling is eQVzz, for the ground level's tabulated quadrupole moment Q of −543 mb (Stone, IAEA, INDC(NDS)-0833, 2021). A site's number counts its element's sites in the structure's order.", "The isomer shift is against InSb, from the density at the nucleus by a straight line that is fitted to the measured shifts of 16 sites. In our tests that line put InSb itself at +0.47 mm/s, and not at zero. How well it ranks similar crystals hasn't been tested.", "Spin–orbit coupling is left out, which can move the gradients at and beside Ir and Sb. In our tests it moved some heavy elements' by next to nothing, and Bi's in Bi₂Se₃ by over half.", "Where the asymmetry is near 1, the signs and Vzz's axis say little."], "caution": "The crystal's structure or ground state is in some doubt; see the notes after the results.", "structure": {"cell": {"a": 4.424, "b": 8.835, "c": 6.245}, "sites": [["Sc", "2a", 0, 0.1246, 0], ["Nb", "2a", 0, 0.6238, 0.0133], ["Ir", "2a", 0, 0.3851, 0.2717], ["Ir", "2a", 0, 0.8622, 0.2421], ["Sb", "2a", 0, 0.1197, 0.4971], ["Sb", "2a", 0, 0.6308, 0.5179]], "relaxed_in": "r²SCAN", "starting_structure": "a calculated one from the Open Quantum Materials Database"}, "values": {"sites": {"Sb1": {"isomer_shift_mm_per_s": 2.55, "quadrupole_coupling_mm_per_s": -1.49, "Vzz_1e21_V_per_m2": 3.4, "asymmetry": 0.95, "Vzz_axis": "towards a neighbouring Ir"}, "Sb2": {"isomer_shift_mm_per_s": 2.75, "quadrupole_coupling_mm_per_s": 1.38, "Vzz_1e21_V_per_m2": -3.15, "asymmetry": 0.78, "Vzz_axis": "towards a neighbouring Ir"}}, "mean_isomer_shift_mm_per_s": 2.65}, "ground_state": {"method": "r²SCAN", "program": "dft", "energy_above_hull_meV_per_atom": 0, "magnetic_order": "none"}, "notes_on_the_results": {"notes": ["By Löwdin's projections, Sb1's valence shell holds 1.55 s and 3.68 p electrons, of which the p orbital along the axis of Vzz holds 1.21 electrons, and the two across it 1.23 each on average; Sb2's valence shell holds 1.52 s and 3.59 p electrons, of which the p orbital along the axis of Vzz holds 1.21 electrons, and the two across it 1.19 each on average. These counts move charge from anions to cations, so they compare only between sites with like neighbours, and to about 0.03 electron. In our tests an imbalance of under 0.2 electron followed the gradient poorly. In a few test crystals an s electron was worth about −19 mm/s of shift, and a p electron +1.", "The remaining notes are on the crystal's structure and ground state.", "Without spin–orbit coupling, a narrow gap in r²SCAN of a compound of Sb, Te, Hg or Tl can be too wide as well as too narrow."]}, "run_times": {"this_property": ["r²SCAN single point with electric field gradients (12 atoms, 144 k-points): 29 s on 4 vCPUs (AMD EPYC).", "r²SCAN single point (12 atoms, 144 k-points): 48 s on 4 vCPUs (AMD EPYC).", "Together these used 5.1 vCPU-minutes."]}}